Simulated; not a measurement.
{"formula": "Pd2AuGa", "space_group": "Fmmm", "property": "orbital make-up of the electronic states", "method": {"name": "r²SCAN, with Löwdin's projections of the states", "program": "our DFT code", "known_error": "In our tests on 61 crystals, our DFT code and VASP agreed within 0.05 eV on a centre and 1 point on a share nine times in ten, but another choice of orbitals often changes a share by 10 to 60% of itself, and typically moves a centre by 0.1 eV, or by 0.3 for an early metal's d and 0.7 for a metal's p."}, "notes": ["Our DFT code projects the states on free atoms' orbitals, made orthogonal by Löwdin's method, and our own script averages over energy, so counts and shares are approximate.", "A shell's centre is the mean energy of the middle 80% of its filled states, over all its element's atoms, and its marks are the means around their 10% and 90% points. Its count includes its share of the bonds, so a formally empty shell has one too.", "Energies are from the Fermi level, and states are counted down to −12 eV, or −17 for Ga 4s and Ga 4p. A shell may have gaps between its marks, so its centre is a mean and needn't be a level. Weight in a distant band can pull a mark far out, and the centre too.", "Densities of states are of both spins, and are converged to about 5%, except beside narrow peaks and in dips. Those at the Fermi level are averaged over about 0.1 eV, so beside a steep edge they take in its tail.", "The rest of the states lies in shells that aren't named, such as most elements' outer s, or in no orbital, as between the atoms. Most metals' empty p shells aren't projected on, so their neighbours' counts and shares take in part of that weight.", "These states are calculated without spin–orbit coupling, which would split Au 5d."], "values": {"filled_shells": {"Pd 4d": {"electrons_per_atom": 9.3, "centre_eV": -2.91, "lower_mark_eV": -5.4, "upper_mark_eV": -1.3}, "Au 5d": {"electrons_per_atom": 9.6, "centre_eV": -4.81, "lower_mark_eV": -6.1, "upper_mark_eV": -2.2}, "Ga 4s": {"electrons_per_atom": 1.3, "centre_eV": -6.66, "lower_mark_eV": -9.1, "upper_mark_eV": -1.0}, "Ga 4p": {"electrons_per_atom": 2.0, "centre_eV": -4.37, "lower_mark_eV": -6.9, "upper_mark_eV": -1.3}}, "states_at_the_fermi_level_per_eV_per_atom": 0.14, "mean_states_per_eV_per_atom_in_ranges_from_the_fermi_level": {"−1.5 to 0 eV": 0.63, "−0.3 to 0 eV": 0.15, "0 to 0.3 eV": 0.12, "0 to 1.5 eV": 0.3}, "shares_at_the_fermi_level_percent": {"Pd 4d": 32, "Ga 4p": 27, "Ga 4s": 16, "Au 5d": 8, "the rest": 17}, "states_at_the_fermi_level_per_eV_per_atom_of_its_element": {"Pd 4d": 0.089, "Au 5d": 0.044, "Ga 4s": 0.088, "Ga 4p": 0.15}}, "structure": {"cell": {"a": 7.553, "b": 7.97, "c": 8.162}, "sites": [["Pd", "8f", 0.25, 0.25, 0.25], ["Pd", "8g", 0.2071, 0, 0], ["Au", "8h", 0, 0.2881, 0], ["Ga", "8i", 0, 0, 0.2483]], "relaxed_in": "r²SCAN", "starting_structure": "a calculated one from the Alexandria database"}, "ground_state": {"method": "r²SCAN", "program": "our DFT code", "energy_above_hull_meV_per_atom": 38, "magnetic_order": "none"}, "notes_on_the_results": {"notes": ["Within 1.5 eV of the Fermi level the density of states, per eV and atom and averaged over about 0.1 eV, is highest (1.39) at −1.30 eV. Within 1.5 eV of the Fermi level it is lowest (0.12) at +0.20 eV."]}, "run_times": {"this_property": ["Our DFT code, r²SCAN single point with density of states (8 atoms, 9×9×9 k-mesh, 16×16×16 k-mesh for the density of states): 39 s on 16 vCPUs (Intel Xeon)."]}}